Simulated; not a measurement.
{"subject": "A step of wet etching: the Si–N bond of Si(OSi(OH)₃)(OH)₂–NHSiH₃, attacked in water by H₃O⁺ (hydrolysis), with 3 further water molecules", "context": "The cluster is a free molecule that stands for one site of nitride with silica on it, with no lattice to hold it. The etchant is met in acid baths. Clusters and etchants are crossed systematically, so this needn't be a workable etch, and one step's rate isn't a film's etch rate.", "cluster_smiles": "O[Si](O)(O)O[Si:1](O)(O)[NH:2][SiH3]", "etchant_smiles": "[OH3+:3]", "numbered_atoms": "1 is the centre, 2 leaves it, and 3 or an atom like it attacks. Protons on N, O, S and halogens are free to move, so the names are of the starting forms.", "total_charge": 1, "method": {"search": "A learned potential (OrbMol-v2), with a correction for the solvent that we fitted to DFT, searched at random for the complexes, intermediates and saddles, with protons passing directly or by way of the other molecules. It kept only paths on which the named etchant breaks the named bond, though a water may bind the centre too, and which leave the cluster's other bonds whole. So an attack by another of the molecules, on another bond or on a capping group may be faster. Most of that search ran on a quicker network that we taught to copy the potential, which then refined the lowest. All structures are closed shells, so no path by way of radicals, or of the solid's own electrons and holes, was searched.", "structures_and_vibrations": "B3LYP-D4 in PySCF, in a C-PCM continuum of water with SMD's radii (but at least 2 Å for metals), then converged the lowest candidates, followed each saddle downhill to both its ends by relaxations in short steps, and gave the vibrations, by differences of its forces. Its basis is def2-SVP on H to F, and def2-TZVP on heavier atoms without the main groups' f functions, with diffuse functions on N, chalcogens and halogens. Every structure, vibration and energy here is from DFT or beyond. ", "energies": "Final energies are single points by PySCF, in the def2-TZVPD basis with density fitting, in SMD's continuum of water at 25 °C, with SMD18's radii for Br and I and at least 2 Å for each metal. Elements past Kr have def2's scalar-relativistic core potentials, and there is no other relativity, no spin–orbit coupling and no counterpoise correction. The second continuum is C-PCM, with 1.2 times the van der Waals radii (1.32 Å for H, and at least 2.4 Å for metals) and no surface tensions. The values in a vacuum are on the same structures. There most ions with two or more negative charges don't bind their last electrons, which only the basis holds in. CCSD(T) is a composite estimate of its basis limit in a vacuum, with ωB97M-V's solvation energy added: Hartree–Fock in quadruple zeta, MP2's correlation extrapolated from triple and quadruple zeta (both by PySCF), and Psi4's DLPNO-CCSD(T) less its local MP2 in triple zeta, with its normal cut-offs, but for a tight one on pairs and looser ones on triples. The bases are jun-cc-pV(n+d)Z for H, B to F and Al to Cl, cc-pwCVnZ for the d block, and aug-cc-pwCVnZ less its highest diffuse shell for the heavier p block, with core potentials from Cu on. The d block's outer cores and the heavier p block's d shells are correlated, and other cores are frozen. On 14 small reactions of ours, the local approximation was 0.014 eV (0.6% of their mean size) from canonical CCSD(T) on average, and at most 0.04 eV (3%), and bound every complex a little too weakly.", "charges_and_bond_orders": "Charges, Wiberg's bond orders (both in intrinsic atomic orbitals) and frontier levels are ωB97M-V's in SMD. Atoms are numbered by their lines in that point's own structure, and angles are in degrees.", "free_energies": "A free energy adds to each method's energy the zero-point and thermal terms of a rigid rotor and harmonic oscillator, with Grimme's free-rotor entropy for soft modes, at 1 mol/L. Each state is the lowest arrangement that was found for it, with no symmetry number or entropy of conformers, so values are for one bond. Changes of conformer and of hydrogen bonds, the moves of protons away from an intermediate's centre or within the reactants' and products' complexes, and a metal's uptake of water are all taken to be fast.", "barriers_and_rates": "The barrier is the largest rise in free energy along the path, from the separate reactants, their complex, or any intermediate that is reached before that rise's top. B3LYP-D4, with estimated thermal terms, judges which minima off the path are so reached. But where such a minimum seemed deep enough to raise the barrier, and its way in lay within about 30 kJ/mol of that top, ωB97M-V at 25 °C settles it for all methods. Every method's barrier is along the path that is lowest by ωB97M-V, which needn't be its own lowest. Rates are Eyring's, with no tunnelling or recrossing. The continuum is that of pure water at 25 °C at every temperature, which is a rough stand-in for a hot or concentrated bath, and its own entropy is counted in the energy. Bringing molecules together costs a gas's entropy here, so a barrier from the separate reactants probably grows too fast with temperature, by roughly 15 kJ/mol in 100 K, and these rates give no reliable activation energy."}, "known_errors": "These calculations missed their check against measurements, in every method. On 31 measured rates of molecules in water, ωB97M-V's barriers are 13 kJ/mol (17%) off on average, which is over a hundredfold in rate. It orders 49 of 53 clearly different pairs of molecules' rates rightly, but its differences are about as far off as the measured ones are large. Against 19 etch rates of Si, Ge and their compounds, each taken as one site's barrier, it's 27 kJ/mol (30%) off, and orders only 16 of 21 clear pairs rightly, so it doesn't predict selectivities. Its 22 activation energies are 30 kJ/mol (51%) too low on average. No molecule tested an oxidation, fluoride's attack on Si, or any bond of Si or Ge but Si–O, and nothing tested HfO₂, ZrO₂, a low-k film or any III–V compound but AlN. For Si–N bonds, ωB97M-V's barriers are 38 kJ/mol (40%) too low on average against six etch rates of silicon nitride, and they wrongly make it faster than silica in dilute HF. Water's own path also runs in such a bath, so a barrier above water's doesn't mean that this etchant slows the step. In our own tests, three new searches in place of the one, with an earlier and less thorough way of following them up, moved 102 barriers by 4 kJ/mol (6%) on average, 13 of them by over 10, and by at most 26. Converging and vibrating the structures again in a triple-zeta basis on every atom moved 21 smaller cases' barriers by 1.2 kJ/mol (1.4%) on average, and by at most 4. The forces leave out the grid's response. Adding it, on a finer grid, moved 34 structures' free energies by 0.3 kJ/mol on average (0.4% of a typical barrier), and by at most 3.", "separate_reactants": {"about": "The zero of every level is the cluster alone at 1 mol/L, and the etchant together with its waters at 1 mol/L, each in the continuum.", "cluster": {"centre": "Si6", "centre's_charge": 1.92, "centre's_neighbours": [{"atoms": "Si6–N9", "group": "NH(Si), which leaves", "length_ang": 1.702, "bond_order": 0.79, "charge": -1.21, "hydrogen_bonds_accepted": 0}, {"atoms": "Si6–O5", "group": "O(Si)", "length_ang": 1.635, "bond_order": 0.68, "charge": -1.02, "hydrogen_bonds_accepted": 0, "angle_from_the_leaving_atom": 104}, {"atoms": "Si6–O7", "group": "OH", "length_ang": 1.637, "bond_order": 0.76, "charge": -0.91, "hydrogen_bonds_accepted": 0, "angle_from_the_leaving_atom": 115}, {"atoms": "Si6–O8", "group": "OH", "length_ang": 1.64, "bond_order": 0.75, "charge": -0.91, "hydrogen_bonds_accepted": 0, "angle_from_the_leaving_atom": 115}], "highest_filled_eV": -9.941, "lowest_empty_eV": 0.56, "imaginary_modes_counted_as_real_per_cm": ["16i"]}, "etchant_with_its_waters": {"molecules": "H₃O⁺ + 3 H₂O", "highest_filled_eV": -12.24, "imaginary_modes_counted_as_real_per_cm": ["30i"]}}, "mechanism": "associative: the centre takes a new group, and the bond breaks afterwards", "lowest_path_found": [{"point": "the reactants' complex", "molecules": "Si₃H₁₀NO₆⁺ + 4 H₂O", "free_energy_at_25_C_kJ_per_mol": {"ωB97M-V": 22.5, "PBE0-D3(BJ)": 16.0, "r²SCAN-D4": 17.1, "LC-ωPBE-D3(BJ)": 24.2, "ωB97M-V in C-PCM": 13.1}, "energy_without_thermal_terms_by_ωB97M-V_kJ_per_mol": -62.8, "centre": "Si6", "centre's_charge": 1.94, "centre's_neighbours": [{"atoms": "Si6–N9", "group": "NH₂(Si), which leaves", "length_ang": 1.836, "bond_order": 0.54, "charge": -0.98, "hydrogen_bonds_accepted": 0}, {"atoms": "Si6–O5", "group": "O(Si)", "length_ang": 1.606, "bond_order": 0.75, "charge": -1.02, "hydrogen_bonds_accepted": 0, "angle_from_the_leaving_atom": 104}, {"atoms": "Si6–O7", "group": "OH", "length_ang": 1.612, "bond_order": 0.81, "charge": -0.91, "hydrogen_bonds_accepted": 0, "angle_from_the_leaving_atom": 106}, {"atoms": "Si6–O8", "group": "OH", "length_ang": 1.602, "bond_order": 0.85, "charge": -0.92, "hydrogen_bonds_accepted": 0, "angle_from_the_leaving_atom": 107}]}, {"point": "saddle 1", "what": "Between the two ends of its descents, Si6–O12 forms.", "unstable_mode_per_cm": "140i", "that_mode_mostly_changes": ["Si6–O12"], "free_energy_at_25_C_kJ_per_mol": {"ωB97M-V": 33.1, "PBE0-D3(BJ)": 36.7, "r²SCAN-D4": 34.1, "LC-ωPBE-D3(BJ)": 39.7, "ωB97M-V in C-PCM": 21.3}, "energy_without_thermal_terms_by_ωB97M-V_kJ_per_mol": -52.4, "centre": "Si6", "centre's_charge": 1.89, "centre's_neighbours": [{"atoms": "Si6–N9", "group": "NH₂(Si), which leaves", "length_ang": 1.866, "bond_order": 0.51, "charge": -0.95, "hydrogen_bonds_accepted": 0}, {"atoms": "Si6–O5", "group": "O(Si)", "length_ang": 1.617, "bond_order": 0.71, "charge": -1.02, "hydrogen_bonds_accepted": 0, "angle_from_the_leaving_atom": 97}, {"atoms": "Si6–O7", "group": "OH", "length_ang": 1.631, "bond_order": 0.77, "charge": -0.89, "hydrogen_bonds_accepted": 0, "angle_from_the_leaving_atom": 94}, {"atoms": "Si6–O8", "group": "OH", "length_ang": 1.621, "bond_order": 0.8, "charge": -0.91, "hydrogen_bonds_accepted": 0, "angle_from_the_leaving_atom": 97}, {"atoms": "Si6–O12", "group": "OH₂", "length_ang": 2.339, "bond_order": 0.21, "charge": -0.74, "hydrogen_bonds_accepted": 0, "angle_from_the_leaving_atom": 176}]}, {"point": "intermediate 1", "what": "an adduct", "molecules": "Si₃H₁₂NO₇⁺ + 3 H₂O", "free_energy_at_25_C_kJ_per_mol": {"ωB97M-V": 19.1, "PBE0-D3(BJ)": 20.2, "r²SCAN-D4": 16.7, "LC-ωPBE-D3(BJ)": 19.6, "ωB97M-V in C-PCM": 20.6}, "energy_without_thermal_terms_by_ωB97M-V_kJ_per_mol": -74.0, "centre": "Si6", "centre's_charge": 1.88, "centre's_neighbours": [{"atoms": "Si6–N9", "group": "NH₂(Si), which leaves", "length_ang": 1.947, "bond_order": 0.45, "charge": -0.93, "hydrogen_bonds_accepted": 0}, {"atoms": "Si6–O5", "group": "O(Si)", "length_ang": 1.639, "bond_order": 0.68, "charge": -1.02, "hydrogen_bonds_accepted": 0, "angle_from_the_leaving_atom": 90}, {"atoms": "Si6–O7", "group": "OH", "length_ang": 1.65, "bond_order": 0.75, "charge": -0.9, "hydrogen_bonds_accepted": 0, "angle_from_the_leaving_atom": 88}, {"atoms": "Si6–O8", "group": "OH", "length_ang": 1.658, "bond_order": 0.72, "charge": -0.89, "hydrogen_bonds_accepted": 1, "angle_from_the_leaving_atom": 89}, {"atoms": "Si6–O14", "group": "OH₂", "length_ang": 1.88, "bond_order": 0.44, "charge": -0.71, "hydrogen_bonds_accepted": 0, "angle_from_the_leaving_atom": 177}]}, {"point": "saddle 2", "what": "Between the two ends of its descents, H30 moves from O11 to O13.", "unstable_mode_per_cm": "538i", "that_mode_mostly_changes": ["O13–H30", "O11–H30"], "free_energy_at_25_C_kJ_per_mol": {"ωB97M-V": 28.4, "PBE0-D3(BJ)": 22.7, "r²SCAN-D4": 17.7, "LC-ωPBE-D3(BJ)": 26.3, "ωB97M-V in C-PCM": 20.4}, "energy_without_thermal_terms_by_ωB97M-V_kJ_per_mol": -59.0, "note": "By ωB97M-V, with the thermal terms, it lies under a neighbouring minimum, and so is no barrier from that side.", "centre": "Si6", "centre's_charge": 1.87, "centre's_neighbours": [{"atoms": "Si6–N9", "group": "NH₂(Si), which leaves", "length_ang": 1.97, "bond_order": 0.43, "charge": -0.93, "hydrogen_bonds_accepted": 0}, {"atoms": "Si6–O5", "group": "O(Si)", "length_ang": 1.642, "bond_order": 0.67, "charge": -1.02, "hydrogen_bonds_accepted": 0, "angle_from_the_leaving_atom": 91}, {"atoms": "Si6–O7", "group": "OH", "length_ang": 1.671, "bond_order": 0.7, "charge": -0.88, "hydrogen_bonds_accepted": 1, "angle_from_the_leaving_atom": 86}, {"atoms": "Si6–O8", "group": "OH", "length_ang": 1.654, "bond_order": 0.74, "charge": -0.89, "hydrogen_bonds_accepted": 0, "angle_from_the_leaving_atom": 86}, {"atoms": "Si6–O11", "group": "OH₂", "length_ang": 1.817, "bond_order": 0.49, "charge": -0.76, "hydrogen_bonds_accepted": 0, "angle_from_the_leaving_atom": 179}], "other_changing_bonds": [{"atoms": "O11–H30", "length_ang": 1.188, "bond_order": 0.44}, {"atoms": "O13–H30", "length_ang": 1.23, "bond_order": 0.4}]}, {"point": "intermediate 2", "what": "an adduct", "molecules": "Si₃H₁₁NO₇ + H₃O⁺ + 2 H₂O", "free_energy_at_25_C_kJ_per_mol": {"ωB97M-V": 35.6, "PBE0-D3(BJ)": 30.2, "r²SCAN-D4": 25.6, "LC-ωPBE-D3(BJ)": 34.6, "ωB97M-V in C-PCM": 28.7}, "energy_without_thermal_terms_by_ωB97M-V_kJ_per_mol": -60.8, "centre": "Si6", "centre's_charge": 1.87, "centre's_neighbours": [{"atoms": "Si6–N9", "group": "NH₂(Si), which leaves", "length_ang": 2.008, "bond_order": 0.4, "charge": -0.93, "hydrogen_bonds_accepted": 0}, {"atoms": "Si6–O5", "group": "O(Si)", "length_ang": 1.65, "bond_order": 0.66, "charge": -1.02, "hydrogen_bonds_accepted": 0, "angle_from_the_leaving_atom": 89}, {"atoms": "Si6–O7", "group": "OH", "length_ang": 1.681, "bond_order": 0.69, "charge": -0.88, "hydrogen_bonds_accepted": 1, "angle_from_the_leaving_atom": 85}, {"atoms": "Si6–O8", "group": "OH", "length_ang": 1.663, "bond_order": 0.73, "charge": -0.9, "hydrogen_bonds_accepted": 0, "angle_from_the_leaving_atom": 84}, {"atoms": "Si6–O11", "group": "OH", "length_ang": 1.761, "bond_order": 0.57, "charge": -0.85, "hydrogen_bonds_accepted": 1, "angle_from_the_leaving_atom": 180}]}, {"point": "saddle 3", "what": "Between the two ends of its descents, Si6–N9 breaks.", "unstable_mode_per_cm": "189i", "that_mode_mostly_changes": ["Si6–N9"], "free_energy_at_25_C_kJ_per_mol": {"ωB97M-V": 42.1, "PBE0-D3(BJ)": 38.7, "r²SCAN-D4": 33.5, "LC-ωPBE-D3(BJ)": 45.9, "ωB97M-V in C-PCM": 35.1}, "energy_without_thermal_terms_by_ωB97M-V_kJ_per_mol": -47.7, "centre": "Si6", "centre's_charge": 1.91, "centre's_neighbours": [{"atoms": "Si6–N9", "group": "NH₂(Si), which leaves", "length_ang": 2.436, "bond_order": 0.21, "charge": -0.97, "hydrogen_bonds_accepted": 0}, {"atoms": "Si6–O5", "group": "O(Si)", "length_ang": 1.628, "bond_order": 0.69, "charge": -1.01, "hydrogen_bonds_accepted": 0, "angle_from_the_leaving_atom": 82}, {"atoms": "Si6–O7", "group": "OH", "length_ang": 1.654, "bond_order": 0.72, "charge": -0.87, "hydrogen_bonds_accepted": 1, "angle_from_the_leaving_atom": 83}, {"atoms": "Si6–O8", "group": "OH", "length_ang": 1.644, "bond_order": 0.75, "charge": -0.89, "hydrogen_bonds_accepted": 0, "angle_from_the_leaving_atom": 78}, {"atoms": "Si6–O11", "group": "OH", "length_ang": 1.699, "bond_order": 0.63, "charge": -0.86, "hydrogen_bonds_accepted": 1, "angle_from_the_leaving_atom": 179}]}, {"point": "the products' complex", "molecules": "Si₂H₆O₇ + SiH₆N⁺ + 3 H₂O", "free_energy_at_25_C_kJ_per_mol": {"ωB97M-V": -36.3, "PBE0-D3(BJ)": -40.6, "r²SCAN-D4": -41.1, "LC-ωPBE-D3(BJ)": -32.5, "ωB97M-V in C-PCM": -41.8}, "energy_without_thermal_terms_by_ωB97M-V_kJ_per_mol": -118.9, "centre": "Si6", "centre's_charge": 1.95, "centre's_neighbours": [{"atoms": "Si6–N9", "group": "NH₃(Si), which leaves", "length_ang": 3.893, "bond_order": 0, "charge": -0.78, "hydrogen_bonds_accepted": 0}, {"atoms": "Si6–O5", "group": "O(Si)", "length_ang": 1.632, "bond_order": 0.71, "charge": -1.02, "hydrogen_bonds_accepted": 0}, {"atoms": "Si6–O7", "group": "OH", "length_ang": 1.643, "bond_order": 0.73, "charge": -0.91, "hydrogen_bonds_accepted": 1}, {"atoms": "Si6–O8", "group": "OH", "length_ang": 1.633, "bond_order": 0.76, "charge": -0.91, "hydrogen_bonds_accepted": 0}, {"atoms": "Si6–O14", "group": "OH", "length_ang": 1.624, "bond_order": 0.78, "charge": -0.94, "hydrogen_bonds_accepted": 0}]}], "barrier": {"at_25_C_kJ_per_mol": {"ωB97M-V": 42.1, "PBE0-D3(BJ)": 38.7, "r²SCAN-D4": 34.1, "LC-ωPBE-D3(BJ)": 45.9, "ωB97M-V in C-PCM": 35.1}, "range_over_the_methods_kJ_per_mol": 11.8, "that_range_as_percent_of_ωB97M-V's_barrier": 28, "by_ωB97M-V_it_runs": "from the separate reactants to saddle 3", "its_parts_by_ωB97M-V_kJ_per_mol": {"energy_in_a_vacuum": -119.4, "the_continuum": 71.6, "zero_point_energy": 22.0, "thermal_enthalpy": -10.4, "minus_T_times_entropy": 78.3}, "the_same_rise_by_the_structures'_B3LYP-D4_kJ_per_mol": 39.9}, "rates": [{"celsius": 25, "barrier_by_ωB97M-V_kJ_per_mol": 42.1, "log10_of_the_rate_per_second_with_1_mol_per_L_of_etchant": {"ωB97M-V": 5.4, "PBE0-D3(BJ)": 6.0, "r²SCAN-D4": 6.8, "LC-ωPBE-D3(BJ)": 4.8, "ωB97M-V in C-PCM": 6.6}, "log10_of_the_dilute_rate_constant_from_the_separate_reactants_by_ωB97M-V_L_per_mol_s": 5.4}, {"celsius": 80, "barrier_by_ωB97M-V_kJ_per_mol": 55.7, "log10_of_the_rate_per_second_with_1_mol_per_L_of_etchant": {"ωB97M-V": 4.6, "PBE0-D3(BJ)": 5.1, "r²SCAN-D4": 5.9, "LC-ωPBE-D3(BJ)": 4.1, "ωB97M-V in C-PCM": 5.7}}, {"celsius": 160, "barrier_by_ωB97M-V_kJ_per_mol": 75.4, "log10_of_the_rate_per_second_with_1_mol_per_L_of_etchant": {"ωB97M-V": 3.9, "PBE0-D3(BJ)": 4.3, "r²SCAN-D4": 4.9, "LC-ωPBE-D3(BJ)": 3.4, "ωB97M-V in C-PCM": 4.7}}], "net_reaction": {"about": "That bond's reaction with the neutral reagent, between separate molecules in the continuum with no explicit water, each at 1 mol/L but for water, which is pure. Against eight measured equilibria, ωB97M-V's net reactions are 28 kJ/mol (109%) too favourable for the four in which HF replaces a borate's OH, and 6 (47%) off on average for the rest.", "smiles": "O + O[Si](O)(O)O[Si](O)(O)N[SiH3] >> N[SiH3] + O[Si](O)(O)O[Si](O)(O)O", "free_energy_at_25_C_kJ_per_mol": {"ωB97M-V": -32.7, "PBE0-D3(BJ)": -29.1, "r²SCAN-D4": -35.7, "LC-ωPBE-D3(BJ)": -27.0, "CCSD(T)": -32.6, "ωB97M-V in C-PCM": -38.5}, "energy_without_thermal_terms_by_ωB97M-V_kJ_per_mol": -17.8}, "other_saddles_or_held_points": {"about": "These are the structures' own B3LYP-D4 energies, with no thermal terms, above the reactants' complex. None is on the paths above.", "list": [{"between": ["the products' complex", "intermediate 1"], "is_a_saddle": true, "energy_kJ_per_mol": 36.3, "changing_bonds_ang": ["Si–N 2.61", "O–H 1.39", "O–H 1.08"]}]}, "starts_in_the_search": 10789, "series": ["Si(OH)₂R–NHSiH₃, in which what changes is the group R on the centre", "Si(OSi(OH)₃)(OH)₂–NHSiH₃ with each etchant"], "structures_ang": {"the separate cluster": ["O -2.575 -1.842 -0.080", "Si -1.360 -1.075 -0.852", "O -0.640 -1.980 -2.007", "O -1.985 0.238 -1.595", "O -0.277 -0.688 0.290", "Si 0.190 0.273 1.528", "O 0.645 -0.624 2.820", "O -1.072 1.108 2.158", "N 1.421 1.245 0.867", "Si 2.025 1.239 -0.762", "H -3.312 -2.202 -0.596", "H -0.121 -2.755 -1.745", "H -1.404 0.783 -2.149", "H 1.427 -1.189 2.734", "H -1.462 1.815 1.622", "H 1.875 1.906 1.500", "H 2.972 2.371 -0.892", "H 2.731 -0.025 -1.098", "H 0.921 1.402 -1.743"], "the reactants' complex": ["O 1.912 -1.398 2.222", "Si 1.738 -0.612 0.816", "O 1.709 -1.639 -0.443", "O 2.988 0.424 0.576", "O 0.353 0.260 0.830", "Si -1.222 0.561 0.748", "O -2.062 -0.146 1.929", "O -1.592 2.114 0.618", "N -1.745 -0.260 -0.809", "Si -2.195 -2.043 -0.724", "O -0.107 3.560 -0.974", "O -0.554 -1.872 3.351", "O 2.040 1.969 -1.667", "O 0.532 -0.186 -2.444", "H 1.081 -1.638 2.701", "H 1.350 -1.275 -1.288", "H 3.249 1.018 1.298", "H -1.586 -0.798 2.512", "H -1.049 2.697 -0.005", "H -0.959 -0.155 -1.508", "H -1.205 -2.657 0.178", "H -3.568 -2.095 -0.194", "H -2.094 -2.548 -2.106", "H -2.531 0.265 -1.222", "H -0.557 3.776 -1.805", "H 0.680 3.023 -1.236", "H -0.578 -1.721 4.311", "H -0.842 -2.793 3.235", "H 2.526 1.571 -0.914", "H 2.718 2.362 -2.239", "H 1.069 0.640 -2.360", "H 0.498 -0.403 -3.388"], "saddle 1": ["O 1.965 1.579 0.171", "Si 1.790 0.103 -0.549", "O 2.902 -0.967 -0.045", "O 1.952 0.199 -2.164", "O 0.297 -0.378 -0.135", "Si -1.213 -0.169 0.404", "O -2.007 -1.488 0.942", "O -1.653 1.325 0.856", "N -2.064 -0.173 -1.258", "Si -2.237 -1.769 -2.127", "O 2.122 -1.810 2.433", "O -0.232 -0.309 2.522", "O -0.370 1.329 -3.075", "O 0.372 2.380 2.293", "H 2.776 2.081 0.001", "H 2.758 -1.323 0.866", "H 1.197 0.637 -2.629", "H -1.822 -1.773 1.850", "H -1.042 1.842 1.437", "H -1.531 0.474 -1.882", "H -3.425 -2.438 -1.571", "H -2.413 -1.439 -3.555", "H -0.992 -2.522 -1.892", "H -2.992 0.262 -1.162", "H 1.967 -2.768 2.480", "H 2.713 -1.615 3.179", "H 0.070 0.584 2.784", "H 0.584 -0.864 2.522", "H -0.618 1.165 -3.999", "H -0.389 2.295 -2.978", "H 1.063 2.287 1.599", "H 0.472 3.263 2.680"], "intermediate 1": ["O -2.637 -0.367 -0.843", "Si -1.287 0.259 -1.503", "O -1.753 1.541 -2.409", "O -0.569 -0.827 -2.483", "O -0.240 0.744 -0.356", "Si 0.646 0.633 1.018", "O 0.388 1.735 2.218", "O 1.823 -0.533 1.074", "N 1.961 1.854 0.262", "Si 2.416 1.629 -1.480", "O -0.724 -2.900 0.784", "O -3.066 0.357 1.799", "O 1.197 -2.403 -1.112", "O -0.567 -0.551 1.833", "H -2.899 -0.082 0.062", "H -1.072 2.018 -2.908", "H 0.081 -1.448 -2.072", "H -0.190 1.478 2.952", "H 1.673 -1.297 1.650", "H 1.593 2.807 0.385", "H 2.532 0.184 -1.735", "H 1.358 2.260 -2.290", "H 3.712 2.311 -1.675", "H -0.064 -2.875 0.049", "H 2.800 1.827 0.856", "H -1.585 -3.006 0.350", "H -3.192 1.300 1.995", "H -3.739 -0.111 2.320", "H 1.747 -1.814 -0.560", "H 1.806 -3.023 -1.542", "H -0.645 -1.489 1.428", "H -1.502 -0.211 1.933"], "saddle 2": ["O -2.499 -1.004 0.967", "Si -1.103 -0.440 1.646", "O -1.381 0.226 3.109", "O -0.014 -1.605 1.943", "O -0.566 0.632 0.565", "Si 0.407 1.223 -0.617", "O 1.344 0.132 -1.467", "O 0.579 2.858 -0.802", "N 1.912 1.344 0.649", "Si 1.809 2.632 1.922", "O -0.973 1.137 -1.795", "O -0.683 -2.873 -2.231", "O -2.329 -0.864 -1.745", "O 1.260 -2.400 -0.310", "H -2.997 -1.707 1.411", "H -2.093 0.876 3.205", "H 0.484 -1.977 1.169", "H 0.974 -0.174 -2.310", "H -0.091 3.316 -1.330", "H 2.765 1.493 0.094", "H 2.561 2.137 3.095", "H 2.437 3.844 1.366", "H 0.391 2.838 2.264", "H 2.053 0.421 1.079", "H -0.824 1.442 -2.704", "H 0.014 -2.833 -1.534", "H -1.729 -1.645 -1.958", "H -1.098 -3.744 -2.135", "H -2.555 -0.972 -0.787", "H -1.646 0.157 -1.805", "H 1.526 -1.540 -0.706", "H 2.068 -2.932 -0.247"], "intermediate 2": ["O -2.522 -0.996 0.938", "Si -1.128 -0.448 1.648", "O -1.428 0.187 3.119", "O -0.063 -1.638 1.941", "O -0.572 0.632 0.594", "Si 0.393 1.225 -0.606", "O 1.348 0.129 -1.448", "O 0.649 2.865 -0.710", "N 1.920 1.269 0.698", "Si 1.836 2.521 1.998", "O -0.939 1.188 -1.757", "O -0.852 -2.884 -2.140", "O -2.366 -0.879 -1.704", "O 1.174 -2.407 -0.349", "H -3.032 -1.700 1.367", "H -2.112 0.866 3.212", "H 0.426 -2.010 1.162", "H 0.973 -0.154 -2.296", "H 0.002 3.359 -1.234", "H 2.777 1.410 0.151", "H 2.549 1.979 3.176", "H 2.514 3.729 1.492", "H 0.423 2.773 2.330", "H 2.029 0.330 1.101", "H -0.763 1.520 -2.650", "H -0.471 -2.906 -3.032", "H -1.753 -1.681 -1.931", "H -0.082 -2.800 -1.523", "H -2.569 -0.968 -0.726", "H -1.787 -0.006 -1.788", "H 1.460 -1.541 -0.723", "H 1.966 -2.965 -0.313"], "saddle 3": ["O -1.573 0.506 2.834", "Si -1.263 -0.246 1.424", "O -0.466 -1.626 1.733", "O -2.719 -0.480 0.681", "O -0.460 0.684 0.376", "Si 0.651 1.026 -0.764", "O 1.781 -0.139 -1.078", "O 1.066 2.603 -0.976", "N 2.043 1.439 1.192", "Si 1.574 2.915 2.047", "O -0.347 0.750 -2.111", "O -1.446 -3.088 -2.054", "O -2.406 -0.761 -1.944", "O 0.727 -2.664 -0.483", "H -0.884 0.546 3.515", "H -0.019 -2.090 0.979", "H -3.406 -1.007 1.118", "H 2.605 -0.135 -0.570", "H 0.619 3.049 -1.713", "H 3.019 1.493 0.886", "H 1.949 2.831 3.482", "H 2.290 4.048 1.422", "H 0.111 3.103 1.958", "H 1.974 0.597 1.771", "H 0.065 0.767 -2.988", "H -1.183 -3.358 -2.948", "H -2.032 -1.735 -2.035", "H -0.604 -3.013 -1.533", "H -2.669 -0.658 -0.982", "H -1.601 -0.135 -2.073", "H 1.213 -1.866 -0.796", "H 1.394 -3.358 -0.370"], "the products' complex": ["O -3.963 -0.439 -0.671", "Si -2.396 -0.412 -0.214", "O -1.367 -0.523 -1.487", "O -2.220 -1.710 0.741", "O -2.063 0.974 0.590", "Si -0.867 1.887 1.220", "O 0.379 1.963 0.151", "O -1.545 3.346 1.497", "N 1.443 -0.612 -0.671", "Si 2.694 -0.568 -1.999", "O 2.077 -2.385 1.459", "O -0.455 1.867 -2.454", "O -0.238 -1.443 2.567", "O -0.295 1.265 2.606", "H -4.254 0.129 -1.400", "H -1.118 0.314 -1.953", "H -1.500 -1.687 1.424", "H 0.140 2.093 -0.800", "H 0.502 -0.880 -1.021", "H 1.695 -1.279 0.095", "H 3.949 -0.142 -1.353", "H 2.199 0.409 -2.987", "H 2.762 -1.939 -2.535", "H 2.107 -3.332 1.247", "H -0.998 4.068 1.839", "H 2.904 -2.203 1.934", "H 0.231 1.813 -3.139", "H 1.298 0.321 -0.234", "H -0.417 -1.863 3.422", "H 0.612 -1.832 2.244", "H -0.202 0.278 2.661", "H -1.094 2.522 -2.778"]}, "run_times": ["search by a learned potential (OrbMol-v2) plus a model of solvation (32 atoms): 1,158 s on 32 vCPUs (AMD EPYC).", "convergence of saddles, with the descents to their ends, by B3LYP-D4 in C-PCM water, in PySCF, 4 runs (32 atoms): 729 to 1,057 s each on 16 vCPUs (AMD EPYC, Intel Xeon).", "relaxation of the lowest candidates by B3LYP-D4 in C-PCM water, in PySCF, 4 runs (32 atoms): 563 to 732 s each on 16 vCPUs (AMD EPYC, Intel Xeon).", "vibrations by B3LYP-D4 in C-PCM water, in PySCF, 7 runs (32 atoms): 917 to 1,466 s each on 32 vCPUs (AMD EPYC, Intel Xeon).", "search by a learned potential (OrbMol-v2) plus a model of solvation, 3 runs (13 to 19 atoms): 152 to 310 s each on 16 vCPUs (AMD EPYC).", "relaxation of the lowest candidates by B3LYP-D4 in C-PCM water, in PySCF, 2 runs (15 to 19 atoms): 308 to 333 s each on 8 vCPUs (AMD EPYC, Intel Xeon).", "vibrations by B3LYP-D4 in C-PCM water, in PySCF, 2 runs (15 to 19 atoms): 172 to 496 s each on 16 vCPUs (AMD EPYC).", "relaxation of the lowest candidates by B3LYP-D4 in C-PCM water, in PySCF, 3 runs (3 to 13 atoms): 17 to 107 s each on 4 vCPUs (AMD EPYC).", "vibrations by B3LYP-D4 in C-PCM water, in PySCF, 3 runs (3 to 13 atoms): 7 to 149 s each on 4 vCPUs (AMD EPYC, Intel Xeon).", "search by a learned potential (OrbMol-v2) plus a model of solvation, 2 runs (3 to 7 atoms): 10 to 22 s each on 4 vCPUs (AMD EPYC).", "def2-TZVPD single points in PySCF, in four functionals in SMD water, and in ωB97M-V also in C-PCM and a vacuum, 7 runs (32 atoms): 785 to 988 s each on 8 vCPUs (AMD EPYC, Intel Xeon).", "def2-TZVPD single points in PySCF, in four functionals in SMD water, and in ωB97M-V also in C-PCM and a vacuum, 5 runs (3 to 19 atoms): 18 to 468 s each on 4 vCPUs (AMD EPYC)."]}